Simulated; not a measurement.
{"formula": "Rb3PbNp2O9", "space_group": "P-3m1", "property": "relaxed structure and formation energy", "method": {"name": "r²SCAN", "program": "dft", "known_error": "On compounds of Pa to Cm in our tests, with or without rVV10, it missed over 50 measured formation enthalpies by 0.07 to 0.08 eV per atom and 147 volumes by 2.2% on average."}, "notes": ["A learned potential took the relaxation's first steps, and DFT finished it. No distortion of lower symmetry was looked for, except any that an order of spins or orbitals brings, so the crystal may be unstable against one.", "The values with spin–orbit coupling rest on a further run, with no atom moved and the spins started along c. All the others leave it out. With Pa to Cm we haven't tested the coupling's effect on the formation energy against measurement, and it can differ much between functionals and between programs.", "The hull is built from a list of measured and predicted phases of these elements, in the same method. Most of those were relaxed by a learned potential and then loosely by DFT, which in a few left the potential's cell as it was.", "In our tests the cohesive energies of Th to Cm missed by up to 1 eV per atom.", "Without spin–orbit coupling, which lowers free atoms of Tl, Pb, Bi and Po, the cohesive energy is too high.", "A label such as Rb1 counts that element's sites, in the structure's order.", "The formation energy is relative to bcc Rb, fcc Pb, α-Np and O₂ molecules.", "Our list of phases has no other structure of this formula, so none was compared.", "A partly filled 5f shell has several states in r²SCAN, and a calculation can end in one that is up to 0.1 eV per atom above the lowest, with another gap and another ranking of the magnetic orders.", "The moments on neptunium are the spins alone, without the orbital moment, which opposes the spin and is usually as large or larger. The real moments on neptunium, and their order, may be quite different, or they may vanish.", "Neptunium has no stable isotope, so this crystal is radioactive.", "Its gap is called direct or indirect in the zone of the magnetic cell, which is twice as large as the crystal's primitive cell and folds its bands. r²SCAN puts the filled 5f levels of neptunium too high and the empty ones too low, so the real gap may be much wider than r²SCAN's, as it was by 1.5 to 2 eV in our tests of three dioxides.", "r²SCAN can choose the wrong magnetic order, or give one to a crystal that really has none."], "structure": {"cell": {"a": 6.101, "c": 7.499}, "sites": [["Rb", "1a", 0, 0, 0], ["Rb", "2d", "1/3", "2/3", 0.3401], ["Pb", "1b", 0, 0, 0.5], ["Np", "2d", "1/3", "2/3", 0.8365], ["O", "3e", 0.5, 0, 0], ["O", "6i", 0.1772, 0.8228, 0.6823]], "relaxed_in": "r²SCAN", "before_relaxation": {"source": "a calculated one from the Alexandria database", "space_group": "P-3m1", "cell": {"a": 6.256, "c": 7.731}, "sites": [["Rb", "1a", 0, 0, 0], ["Rb", "2d", "1/3", "2/3", 0.3431], ["Pb", "1b", 0, 0, 0.5], ["Np", "2d", "1/3", "2/3", 0.845], ["O", "3e", 0.5, 0, 0], ["O", "6i", 0.1841, 0.8159, 0.6964]]}}, "values": {"formation_energy_eV_per_atom": -2.463, "energy_above_hull_meV_per_atom": 41, "cohesive_energy_eV_per_atom": 5.09, "band_gap_eV": 0.55, "gap_is_direct": false, "least_direct_gap_eV": 0.64, "density_g_per_cm3": 7.43, "volume_Å3_per_atom": 16.12, "magnetic_order": "antiferromagnetic", "kind_of_order_is_decided_in_this_method": true, "net_moment_μB_per_formula_unit": 0.0, "formation_energy_with_spin_orbit_eV_per_atom": -2.476, "band_gap_with_spin_orbit_eV": 0.5, "dimensions_of_bonding": 3, "is_polar": false, "nearest_neighbours_Å": {"Np–O": 2.01, "Pb–O": 2.32, "Rb–O": 3.03}, "neighbours": {"Rb1": "12 O (6 at 3.03 and 6 at 3.05 Å) [RbO₁₂ cuboctahedron]", "Rb2": "12 O (3 at 3.05, 6 at 3.06 and 3 at 3.10 Å) [RbO₁₂ cuboctahedron]", "Pb": "6 O at 2.32 Å [PbO₆ octahedron]", "Np": "6 O (3 at 2.01 and 3 at 2.15 Å) [NpO₆ octahedron]", "O1": "2 Np at 2.15 Å (180° apart) and 4 Rb (2 at 3.05 and 2 at 3.10 Å)", "O2": "1 Np at 2.01 Å, 1 Pb at 2.32 Å and 4 Rb (1 at 3.03, 1 at 3.05 and 2 at 3.06 Å)"}, "shortest_distances_of_other_pairs_Å": {"Rb–Pb": 3.72, "Rb–Np": 3.72}, "lowest_mixture_of_other_formulas": [{"formula": "Rb4PbNp3O12", "space_group": "Im-3m", "share_of_atoms": 0.667, "formation_energy_eV_per_atom": -2.664, "structure_is_from": "Alexandria"}, {"formula": "Rb2NpO4", "space_group": "I4/mmm", "share_of_atoms": 0.233, "formation_energy_eV_per_atom": -2.708, "structure_is_from": "the Materials Project"}, {"formula": "PbO2", "space_group": "P4_2/mnm", "share_of_atoms": 0.1, "formation_energy_eV_per_atom": -0.964, "structure_is_from": "the Materials Project"}], "energy_above_that_mixture_meV_per_atom": 41}, "notes_on_the_results": {"notes": ["Through its 6 O, Pb shares corners with 6 Np. Through its 6 O, Np shares corners with 3 Pb and 3 Np (Np–O–Np 180°). That count leaves out Rb.", "Spin–orbit coupling changes the gap by at most a third, and on average narrows the direct gaps by under a third of the least one, so the bands are taken not to be inverted by it."]}, "run_times": {"relaxation_and_ground_state": ["The learned potential PET-OMat, first guess at the structure, which DFT may not use (15 atoms): 6 s on 4 vCPUs (AMD EPYC).", "r²SCAN single point, 10 runs (15 atoms): from 27 s (135 k-points, light settings) to 2.8 min (144 k-points, spin-polarised, light settings) on 4 vCPUs (Intel Xeon), summing to 12 min.", "r²SCAN single point, 32 runs (spin-polarised): from 7 s to 4.0 min (both of those: 30 atoms, 72 k-points, light settings) on 16 vCPUs, summing to 28 min.", "r²SCAN relaxation, 3 runs (spin-polarised): from 55 s (15 atoms, 100 k-points, 9 steps) to 65 s (15 atoms, 144 k-points, 10 steps) on 16 vCPUs (AMD EPYC), summing to 3.0 min.", "r²SCAN single point with band energies, 3 runs (30 atoms, spin-polarised): from 11 s (36 k-points, bands at 10 k-points) to 82 s (72 k-points, bands at 52 k-points) on 16 vCPUs, summing to 1.8 min.", "r²SCAN+SOC single point with band energies, 2 runs (30 atoms, 36 k-points): 4.3 min (bands at 10 k-points) and 27 min (with a search for the band edges over many further k-points) on 16 vCPUs (Intel Xeon).", "Together these used 18 vCPU-hours."]}}